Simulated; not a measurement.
{"formula": "HgUCl5", "space_group": "Imma", "property": "magnetic ordering temperature, exchange couplings and magnons", "method": {"name": "r²SCAN+rVV10 fit to collinear orders' energies, with a classical Monte Carlo", "program": "The DFT code and UppASD 6.0.2", "known_error": "Our tests had too few crystals with such spins to give its error."}, "notes": ["These values belong to the calculated collinear order, which may well not be the real one, and another order would have others.", "The couplings are from the energies of collinear orders, with the relaxed crystal held. 11 runs were made, in cells of up to 28 atoms. The k-meshes have 18 to 36 points.", "The Curie–Weiss temperature is much rougher than an ordering temperature, and can have the wrong sign where couplings compete.", "With the same couplings, quantum spins S would have mean-field and Curie–Weiss temperatures (S + 1)/S times as large as these classical ones.", "The remaining notes are on the crystal's structure and ground state.", "A partly filled 5f shell has several states in r²SCAN, and a calculation can end in one that is up to 0.1 eV per atom above the lowest, with another gap and another ranking of the magnetic orders. In our tests against measurement, r²SCAN bound uranium's fluorides and chlorides too strongly, by 0.06 to 0.24 eV per atom, and most at its highest valences.", "The ground state's moments on uranium are the spins alone, without the orbital moments that spin–orbit coupling brings. The real moments on uranium, and their order, may be quite different, or they may vanish.", "r²SCAN puts the filled 5f levels of uranium too high and the empty ones too low, so the real gap may be much wider than r²SCAN's, as it was by 1.5 to 2 eV in our tests of three dioxides.", "With spin–orbit coupling a gap in r²SCAN+rVV10 is usually too narrow, so it needn't be nearer the real one than the gap without.", "r²SCAN+rVV10 can choose the wrong magnetic order, or give one to a crystal that really has none."], "caution": "Some of these results are doubtful; see the notes after them.", "structure": {"cell": {"a": 9.76, "b": 10.078, "c": 9.879}, "sites": [["Hg", "4e", 0, 0.25, 0.4528], ["U", "4a", 0, 0, 0], ["Cl", "4e", 0, 0.25, 0.0964], ["Cl", "8f", 0.2537, 0, 0], ["Cl", "8h", 0, 0.0735, 0.7612]], "relaxed_in": "r²SCAN+rVV10", "starting_structure": "a calculated one from the Alexandria database"}, "values": {"neel_temperature_K": null}, "ground_state": {"method": "r²SCAN+rVV10", "program": "dft", "energy_above_hull_meV_per_atom": 193, "magnetic_order": "antiferromagnetic", "kind_of_order_is_decided_in_this_method": false}, "notes_on_the_results": {"notes": ["The fit is too poor for any of the figures below to be given as a value. Such a misfit comes from couplings of more than two spins, from orbitals that are filled differently in different orders, or from longer couplings than could be fitted.", "They are fitted to E = −Σ J e·e over pairs of unit vectors, so a positive J favours parallel spins. There are 4 couplings, out to 8.6 Å, which take in those of longer bonds. Of the couplings, 3 are too small to tell from none, and taken as none. The fit misses the energies by 0.28 meV per spin, where those energies span 1.1 meV per spin. The spins are U 1.0 μB, by the orders' net moments. Spin–orbit coupling is left out, and the functional describes the f moments of U badly, so what follows may be far from the truth.", "The chief couplings in meV, each with the first atom's number of such neighbours and how their spins lie: U–U −0.18 (4 at 8.58 Å, opposed).", "All of one atom's couplings add up to: U +0.74 meV. In such a sum each counts as positive where it favours this order. In the model, parallel spins lie 0.74 meV per spin above this order, with the structure held.", "In the model this order is stable against every small turn, so no spiral, canting or other order lies lower.", "In a classical Monte Carlo (UppASD) it orders at 1.3 K, against 2.8 K in mean field. Many other orders have almost the same energy, and the order in which the simulated sample began may only be frozen in, so the Monte Carlo's figure is an upper bound. The Curie–Weiss temperature is −2.8 K for these classical spins.", "Magnons, by UppASD's linear spin-wave theory without anisotropy: their band is 1.5 meV wide, and long waves travel at 1.1 km/s. But the long waves depend too much on distant couplings for that to be given as a value.", "The remaining notes are on the crystal's structure and ground state.", "The crystal's relaxation began in space group C2/c with 14 atoms in the primitive cell, and ended within 0.03 Å of the higher symmetry of space group Imma.", "The crystal's strongest bonds, judged by their lengths, formed chains before its relaxation, and now form a three-dimensional network.", "The magnetic order is undecided, since the lowest states are too close to rank with confidence.", "The gap depends on the order: in r²SCAN+rVV10 and on the same k-points, another state, with a net moment of 1.0 μB per formula unit, has a gap that is 0.20 eV narrower.", "The ground state's band edges weren't searched for again with spin–orbit coupling, so its gap with that may be too wide."]}, "run_times": {"this_property": ["r²SCAN+rVV10 single point, 11 runs (spin-polarised): from 11 s (14 atoms, 36 k-points) to 34 s (28 atoms, 18 k-points) on 16 vCPUs, summing to 4.1 min.", "UppASD, classical Heisenberg Monte Carlo temperature scan with the model's ground state and spin waves (4 spins and 8 couplings per cell, supercells of some thousands of spins): 21 s on 16 vCPUs (AMD EPYC).", "Together these used 71 vCPU-minutes."]}}